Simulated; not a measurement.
{"formula": "Nd2(C2O4)3·6H2O", "space_group": "P-1", "property": "Bader charges", "method": {"name": "r²SCAN+rVV10, with Bader's analysis of the density", "program": "our DFT code", "known_error": "In our tests on ten compounds of lanthanides with 4f in the core, our DFT code's charge on the lanthanide was 0.03 to 0.08 e higher than VASP's, and no other element's differed by more."}, "notes": ["A Bader charge is not an oxidation state: in a salt it's usually smaller, and in an alloy it also counts how the atoms share the space.", "Our own script averages the atoms' charges, and gives any maximum of the density on a bond between two like atoms of a non-metal or metalloid to those atoms.", "The remaining notes are on the crystal's structure and ground state.", "Nd is calculated as trivalent, with its 4f electrons held in the core, so their moment and levels are left out. Its PAW file is pslibrary's, regenerated with an added f projector that was set by agreement with VASP.", "The gap in r²SCAN+rVV10 is usually too narrow, but the 4f levels that are left out, above all Pr's and Tb's, can really lie inside a wide gap, and make the real one narrower still."], "values": {"mean_charges_e": {"Nd": 2.35, "H": 0.64, "C": 1.76, "O": -1.27}, "mean_basin_volumes_Å3": {"Nd": 15.6, "H": 1.8, "C": 5.0, "O": 16.3}}, "structure": {"cell": {"a": 5.965, "b": 7.493, "c": 8.815, "alpha": 98, "beta": 99.83, "gamma": 95.86}, "sites": [["Nd", "2i", 0.0082, 0.3133, 0.2929], ["H", "2i", 0.0399, 0.3614, 0.8784], ["H", "2i", 0.2107, 0.6868, 0.2167], ["H", "2i", 0.3567, 0.7418, 1.0107], ["H", "2i", 0.384, 0.9604, 0.2879], ["H", "2i", 0.4161, 0.0928, 0.7971], ["H", "2i", 0.4598, 0.6446, 0.8724], ["C", "2i", 0.0828, 0.0648, 0.9681], ["C", "2i", 0.1214, 0.9809, 0.4867], ["C", "2i", 0.4457, 0.5254, 0.5719], ["O", "2i", 0.0649, 0.6113, 0.2102], ["O", "2i", 0.133, 0.2247, 0.0401], ["O", "2i", 0.152, 0.0012, 0.8481], ["O", "2i", 0.2024, 0.8527, 0.5439], ["O", "2i", 0.2185, 0.0832, 0.4087], ["O", "2i", 0.2308, 0.4889, 0.5545], ["O", "2i", 0.3191, 0.6559, 0.9135], ["O", "2i", 0.4216, 0.4015, 0.3054], ["O", "2i", 0.4223, 0.8725, 0.2058]], "relaxed_in": "r²SCAN+rVV10", "starting_structure": "a measured one from the Crystallography Open Database"}, "ground_state": {"method": "r²SCAN+rVV10", "program": "our DFT code", "energy_above_hull_meV_per_atom": 30, "magnetic_order_without_4f_moments": "none"}, "run_times": {"this_property": ["Our DFT code, r²SCAN+rVV10 single point with Bader charges (38 atoms, 112 k-points): 33 s on 16 vCPUs (AMD EPYC)."]}}